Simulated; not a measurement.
{"formula": "ZrCoCu", "space_group": "Cmcm", "property": "optical response and colour of a metal", "method": {"name": "r²SCAN", "program": "dft", "known_error": "In our tests on 21 metals, its reflectance near 633 nm missed the measured one by 4 percentage points in the median, but by 19 to 28 in copper, TiN and AuAl₂, and in an earlier test by 38 in VN."}, "notes": ["The spectrum is that of independent particles, without local fields or spin–orbit coupling. The free electrons' damping isn't calculated, but taken as 0.1 eV. The transitions between bands are smeared by 0.1 eV, and their lifetimes, which would smooth peaks and dips, are left out.", "A reflectance is a flat surface's at normal incidence, and the colour is that of its mirror reflection in daylight. They and ε are means over polarisations. The film is free-standing and has that mean ε, and the sunlight is AM1.5G. The sphere is far smaller than the wavelength, and a value for a range is a mean over photon energy.", "r²SCAN puts the filled d bands of Cu too high, so any transitions from them begin too low, in a true metal by some tenths of an eV.", "The lowest plasmon is taken as the first energy at which ε₁ rises through zero with an ε₂ under 2, or under 5 if that zero is sharp. The strongest peak of energy loss can lie far higher. Over 8 eV ε₁ often grazes zero, so the plasmon can be many eV wide, and another zero could have counted. Its energy hasn't been tested against measurement.", "The remaining notes are on the crystal's structure and ground state.", "r²SCAN puts the magnetic metals Cr, Fe and Co too low in energy beside many of their compounds, so one that has been made can seem unstable, most of all where that element is among its competing phases."], "values": {"unscreened_plasma_energy_of_free_electrons_eV": 4.02, "least_unscreened_plasma_energy_over_polarisations_eV": 3.62, "polarisation_of_plasmon_and_onset": "along c", "lowest_plasmon_eV": 14.92, "interband_onset_eV": null, "reflectance_percent": {"450 nm": 61, "550 nm": 61, "633 nm": 60, "650 nm": 60}, "permittivity_at_633_nm": {"ε1": -1.3, "ε2": 29}, "interband_ε2": {"0.5 eV": 79, "0.75 eV": 40, "1 eV": 34, "1.25 eV": 32, "1.5 eV": 33, "2 eV": 29, "3 eV": 13, "5 eV": 11}, "plasmonic_quality_−ε1/ε2_at_633_nm": 0.04, "colour_CIELAB": {"L*": 82, "a*": -1, "b*": 0, "C*": 1}, "sunlight_absorbed_by_an_opaque_piece_percent": 37, "daylight_through_a_10_nm_film_percent": 16, "width_of_hyperbolic_range_eV": 0.0, "absorption_of_a_small_sphere_in_water_um2_per_um3": {"400 to 700 nm": 13, "700 to 1350 nm": 4.3}, "mean_interband_ε2_from_800_to_2500_nm": 39}, "structure": {"cell": {"a": 3.949, "b": 8.858, "c": 4.962}, "sites": [["Zr", "4c", 0, 0.2953, 0.25], ["Co", "4c", 0, 0.5969, 0.25], ["Cu", "4a", 0, 0, 0]], "relaxed_in": "r²SCAN", "starting_structure": "a calculated one from the Alexandria database"}, "ground_state": {"method": "r²SCAN", "program": "dft", "energy_above_hull_meV_per_atom": 90, "magnetic_order": "none"}, "notes_on_the_results": {"notes": ["The free electrons' plasma energy is 4.02 eV (4.1 along a, 3.6 along b and 4.3 along c). The plasmon is given for light polarised along c, where the crystal conducts best. With the transitions between bands, the lowest plasmon lies at 14.92 eV, where that polarisation's ε₁ rises through zero and ε₂, with the free electrons' part, is 0.97.", "For light polarised along c, the ε₂ of the transitions between bands is already over 1 at 0.3 eV, the lowest energy that is looked at, so no onset is given. A clear window, in which it stays under 1 just above the plasmon, is looked for only where the plasmon lies under 5 eV.", "At 633 nm, by axis, ε is 1.5 + 26i along a, −3.9 + 35i along b and −1.4 + 26i along c. Depending on the polarisation, it reflects 57% along a, 64% along b and 59% along c, a contrast of 7 points.", "The absorption of a small sphere of it in water has no strong, clear peak between 0.5 and 5 eV, but rises to 49 μm² per μm³ by 5 eV. The sphere's plasmon needs ε₁ near −3.5 and a small ε₂.", "From 0.83 eV to 2.02 eV, ε₁ is negative for one polarisation and positive for another. But to count as hyperbolic it has to be larger in size than ε₂ in both, and no such range is 0.05 eV wide. Within that stretch it comes nearest at 1.06 eV, where ε is −13 + 27i along a, 14 + 28i along b and −13 + 45i along c."]}, "run_times": {"this_property": ["r²SCAN single point with independent-particle optics (6 atoms, 672 k-points, 336-point k-mesh for the optics, 97 bands, k·p interpolation between the k-points): 60 s on 4 vCPUs (AMD EPYC)."]}}